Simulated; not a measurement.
{"formula": "NaInTe2", "space_group": "I4/mcm", "property": "the gap in a hybrid whose share of exact exchange follows the crystal's screening", "method": {"name": "a dielectric-dependent hybrid, starting from the crystal as relaxed in r²SCAN+rVV10", "program": "dft", "run_in": "DD-r²SCANH with spin–orbit coupling", "in_general": "DD-r²SCANH is r²SCAN with a share 1/ε∞ of exact exchange at every range. Elements beyond Ni bring spin–orbit coupling, except beside some lanthanides. Zero-point motion, narrowing wide gaps by up to 1 eV, is omitted. Allowing for both, over 39 solids (Riemelmoser et al., 2026, Nat. Commun. 17, 8323) its mean error was 0.1 eV for gaps under 4.5 eV and 0.4 above. HSE06 rivals it only below 2 eV. The DFT code gives the permittivity and the levels, and our own scripts find the band edges among them.", "caveats": ["This hybrid has no fitted number, but its authors chose r²SCAN as its base by agreement with measured band gaps, and this crystal may have been among those compared."]}, "structure": {"cell": {"a": 8.279, "c": 7.198}, "sites": [["Na", "4a", 0, 0, 0.25], ["In", "4b", 0, 0.5, 0.25], ["Te", "8h", 0.1855, 0.6855, 0]], "relaxed_in": "r²SCAN+rVV10", "starting_structure": "a measured one from the Crystallography Open Database"}, "values": {"band_gap_by_DD-r²SCANH_in_eV": 1.46, "excess_of_the_least_direct_gap_over_the_band_gap_by_DD-r²SCANH_in_eV": 0.27, "electronic_permittivity_by_r²SCAN": 8.19}, "notes_on_the_results": {"notes": ["The DFT code calculated the crystal as relaxed in r²SCAN+rVV10, with no atom moved, in the dielectric-dependent hybrid DD-r²SCANH, which here is r²SCAN with 12.2% exact exchange at every range.", "That share is the inverse of the electronic permittivity, which by perturbation theory in r²SCAN is 8.19, the mean of the principal values 7.23, 7.23 and 10.09.", "Band gap in DD-r²SCANH, with spin–orbit coupling: 1.46 eV, indirect, from a point near k = (0.19, 0.19, 0) to the zone-boundary point k = (1, 0, 0). The least direct gap is 1.73 eV, at the zone-boundary point k = (1, 0, 0). Without the coupling the band gap is 1.55 eV. The change that the coupling makes was found on a coarser k-mesh. Here k is in the reciprocal axes of the conventional cell."]}, "run_times": {"this_calculation": ["r²SCAN DFPT permittivity and Born charges with their ground state (8 atoms, 5×5×5 k-mesh, 5×5×5 k-mesh for the density and further k-points of its own for the field's response): 35 s on 16 vCPUs (AMD EPYC).", "r²SCAN-based global hybrid single point, 2 runs (8 atoms): 25 s (45 k-points) and 52 s (4×4×4 k-mesh) on 16 vCPUs (Intel Xeon).", "r²SCAN-based global hybrid single point with band energies, 2 runs (8 atoms): 41 s (4×4×4 k-mesh, bands at 4 k-points) and 87 s (45 k-points, bands at 7 k-points) on 16 vCPUs (AMD EPYC).", "r²SCAN+SOC single point with band energies (8 atoms, 45 k-points, with a search for the band edges over many further k-points): 18 s on 16 vCPUs (AMD EPYC).", "r²SCAN-based global hybrid+SOC single point with band energies (8 atoms, 45 k-points, bands at 2 k-points): 2.6 min on 16 vCPUs (AMD EPYC).", "Together these used 1.8 vCPU-hours."]}}